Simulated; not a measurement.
{"formula": "Ca2InS4", "space_group": "P-1", "property": "electric field gradients and quadrupole couplings", "method": {"name": "r²SCAN", "program": "dft", "known_error": "In our tests on 74 crystals, 83 quadrupole couplings of various elements lay typically 10% from the measured ones, and within 25% four times in five, though small ones can be far off."}, "notes": ["The gradients are for atoms at rest. Vzz is the tensor's principal value of largest size. A coupling is the size of eQVzz/h, for the isotope's tabulated quadrupole moment Q (Stone, IAEA, INDC(NDS)-0833, 2021). A site's number counts its element's sites in the structure's order.", "Spin–orbit coupling is left out, which can move the gradients at and beside In. In our tests it moved some heavy elements' by next to nothing, and Bi's in Bi₂Se₃ by over half.", "The remaining notes are on the crystal's structure and ground state.", "The gap in r²SCAN is typically 20 to 30% too narrow, by our tests."], "caution": "Some of these results are doubtful; see the notes after them.", "structure": {"cell": {"a": 5.785, "b": 9.055, "c": 12.75, "alpha": 82.27, "beta": 89.87, "gamma": 90.12}, "sites": [["Ca", "2i", 0.2436, 0.092, 0.3792], ["Ca", "2i", 0.2495, 0.629, 0.5572], ["Ca", "2i", 0.2508, 0.3805, 0.9526], ["Ca", "2i", 0.2501, 0.8169, 0.8251], ["In", "2i", 0.2059, 0.8609, 0.1486], ["In", "2i", 0.3099, 0.1932, 0.6563], ["S", "2i", 0.0629, 0.5564, 0.7621], ["S", "2i", 0.2458, 0.3478, 0.4885], ["S", "2i", 0.2421, 0.1328, 0.8468], ["S", "2i", 0.253, 0.1307, 0.149], ["S", "2i", 0.2548, 0.7884, 0.3431], ["S", "2i", 0.2522, 0.673, 0.0277], ["S", "2i", 0.2543, 0.9326, 0.6019], ["S", "2i", 0.4286, 0.5513, 0.7616]], "relaxed_in": "r²SCAN", "starting_structure": "a guess, made by putting other elements into another crystal's structure, and relaxing or resizing it with learned potentials"}, "values": {"sites": {"Ca1": {"Vzz_1e21_V_per_m2": -1.53, "asymmetry": 0.59, "isotope": "43Ca", "quadrupole_coupling_size_MHz": 1.51, "highest_NQR_line_MHz": 0.311}, "Ca2": {"Vzz_1e21_V_per_m2": 0.65, "asymmetry": 0.81, "isotope": "43Ca", "quadrupole_coupling_size_MHz": 0.639, "highest_NQR_line_MHz": 0.127}, "Ca3": {"Vzz_1e21_V_per_m2": 0.93, "asymmetry": 0.75, "isotope": "43Ca", "quadrupole_coupling_size_MHz": 0.917, "highest_NQR_line_MHz": 0.185}, "Ca4": {"Vzz_1e21_V_per_m2": -0.52, "asymmetry": 0.87, "isotope": "43Ca", "quadrupole_coupling_size_MHz": 0.509, "highest_NQR_line_MHz": 0.1}, "In1": {"Vzz_1e21_V_per_m2": -13.0, "asymmetry": 0.75, "Vzz_axis": "at 20° to its shortest bond (to S)", "isotope": "115In", "quadrupole_coupling_size_MHz": 242, "highest_NQR_line_MHz": 38.5}, "In2": {"Vzz_1e21_V_per_m2": -16.1, "asymmetry": 0.32, "Vzz_axis": "towards a neighbouring S", "isotope": "115In", "quadrupole_coupling_size_MHz": 301, "highest_NQR_line_MHz": 49.7}, "S1": {"Vzz_1e21_V_per_m2": 26.5, "asymmetry": 0.11, "isotope": "33S", "quadrupole_coupling_size_MHz": 44.4, "highest_NQR_line_MHz": 22.3}, "S2": {"Vzz_1e21_V_per_m2": 10.3, "asymmetry": 0.06, "isotope": "33S", "quadrupole_coupling_size_MHz": 17.2, "highest_NQR_line_MHz": 8.61}, "S3": {"Vzz_1e21_V_per_m2": -8.68, "asymmetry": 0.85, "isotope": "33S", "quadrupole_coupling_size_MHz": 14.6, "highest_NQR_line_MHz": 8.11}, "S4": {"Vzz_1e21_V_per_m2": 10.2, "asymmetry": 0.13, "isotope": "33S", "quadrupole_coupling_size_MHz": 17.2, "highest_NQR_line_MHz": 8.6}, "S5": {"Vzz_1e21_V_per_m2": -8.75, "asymmetry": 0.27, "isotope": "33S", "quadrupole_coupling_size_MHz": 14.7, "highest_NQR_line_MHz": 7.43}, "S6": {"Vzz_1e21_V_per_m2": 11.9, "asymmetry": 0.36, "isotope": "33S", "quadrupole_coupling_size_MHz": 20.1, "highest_NQR_line_MHz": 10.2}, "S7": {"Vzz_1e21_V_per_m2": 5.56, "asymmetry": 0.18, "isotope": "33S", "quadrupole_coupling_size_MHz": 9.34, "highest_NQR_line_MHz": 4.69}, "S8": {"Vzz_1e21_V_per_m2": 26.1, "asymmetry": 0.06, "isotope": "33S", "quadrupole_coupling_size_MHz": 43.9, "highest_NQR_line_MHz": 21.9}}}, "ground_state": {"method": "r²SCAN", "program": "dft", "energy_above_hull_meV_per_atom": 69, "magnetic_order": "none"}, "notes_on_the_results": {"notes": ["By Löwdin's projections, In1's p orbital along the axis of Vzz holds 0.56 electrons, and the two across it 0.48 each on average; In2's p orbital along the axis of Vzz holds 0.57 electrons, and the two across it 0.49 each on average. These counts move charge from anions to cations, so they compare only between sites with like neighbours, and to about 0.03 electron. In our tests an imbalance of under 0.2 electron followed the gradient poorly.", "Where the asymmetry is near 1, Vzz's sign and axis say little."]}, "run_times": {"this_property": ["r²SCAN single point with electric field gradients (28 atoms, 64 k-points): 21 s on 16 vCPUs (AMD EPYC).", "r²SCAN single point (28 atoms, 64 k-points): 34 s on 16 vCPUs (AMD EPYC).", "Together these used 15 vCPU-minutes."]}}